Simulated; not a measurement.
{"formula": "Nb2PTe2", "space_group": "R-3m", "property": "relaxed structure and formation energy", "method": {"name": "r²SCAN+rVV10", "program": "dft", "known_error": "On layered crystals in our tests, it missed measured formation enthalpies by 0.08 eV per atom and volumes by 1.9% on average. Its competing phases and elements may have used any of our builds. Put on one zero, their energies agreed within 0.13 meV per atom in nine of ten, but about one magnetic run in fifty ended in another state."}, "notes": ["The values with spin–orbit coupling rest on a further run, with no atom moved. All the others leave it out.", "The hull is built from a list of measured and predicted phases of these elements, in the same method. Most of those were relaxed by a learned potential and then loosely by DFT, which in a few left the potential's cell as it was.", "In our tests the cohesive energies of 22 transition metals missed by 0.4 eV per atom on average, and a compound carries its elements' errors in proportion.", "The states at the Fermi level are averaged over about 0.1 eV.", "The formation energy is relative to bcc Nb, black P (measured enthalpies usually start from red P or else from white P, which lies higher) and trigonal Te.", "Our list of phases has no other structure of this formula, so none was compared."], "values": {"formation_energy_eV_per_atom": -0.736, "energy_above_hull_meV_per_atom": 42, "cohesive_energy_eV_per_atom": 5.16, "band_gap_eV": 0.0, "states_at_fermi_level_per_eV_per_atom": 0.41, "unenhanced_sommerfeld_coefficient_mJ_per_K2_per_mol_of_atoms": 0.96, "density_g_per_cm3": 6.77, "volume_Å3_per_atom": 23.17, "magnetic_order": "none", "formation_energy_with_spin_orbit_eV_per_atom": -0.734, "band_gap_with_spin_orbit_eV": 0.0, "states_at_fermi_level_with_spin_orbit_per_eV_per_atom": 0.43, "dimensions_of_bonding": 2, "is_polar": false, "nearest_neighbours_Å": {"Nb–P": 2.46, "Nb–Te": 2.87}, "neighbours": {"Nb": "3 P at 2.46 Å, 3 Te at 2.87 Å and 3 Nb at 3.28 Å [NbP₃Te₃ octahedron, angles 80 to 97°]", "P": "6 Nb at 2.46 Å", "Te": "3 Nb at 2.87 Å"}, "lowest_mixture_of_other_formulas": [{"formula": "NbTe2", "space_group": "C2/m", "share_of_atoms": 0.6, "formation_energy_eV_per_atom": -0.547, "structure_is_from": "the Materials Project"}, {"formula": "NbP", "space_group": "I4_1md", "share_of_atoms": 0.4, "formation_energy_eV_per_atom": -1.126, "structure_is_from": "the Materials Project"}], "energy_above_that_mixture_meV_per_atom": 42}, "structure": {"cell": {"a": 3.677, "c": 29.675}, "sites": [["Nb", "6c", 0, 0, 0.3754], ["P", "3a", 0, 0, 0], ["Te", "6c", 0, 0, 0.2262]], "relaxed_in": "r²SCAN+rVV10", "before_relaxation": {"source": "a calculated one from the Alexandria database", "space_group": "R-3m", "cell": {"a": 3.698, "c": 30.895}, "sites": [["Nb", "6c", 0, 0, 0.3739], ["P", "3a", 0, 0, 0], ["Te", "6c", 0, 0, 0.2296]]}}, "notes_on_the_results": {"notes": ["DFT reaches this structure both by itself and after a learned potential has taken the relaxation's first steps. No distortion of lower symmetry was looked for, except any that an order of spins or orbitals brings, so the crystal may be unstable against one.", "Through its 3 P and 3 Te, Nb shares edges with 9 Nb, and corners with 3 Nb (Nb–P–Nb 180°).", "The strongest bonds, judged by their lengths, form layers, and the shortest contact between those is Te–Te at 4.12 Å.", "No lower state came from starting with parallel spins."]}, "run_times": {"relaxation_and_ground_state": ["The learned potential PET-MAD, first guess at the structure, which DFT may not use (5 atoms): 13 s on 4 vCPUs (AMD EPYC).", "r²SCAN+rVV10 single point, 5 runs (5 atoms): from 6 s (100 k-points, spin-polarised) to 10 s (432 k-points, spin-polarised, light settings) on 4 vCPUs (AMD EPYC), summing to 39 s.", "r²SCAN+rVV10 relaxation, 2 runs (5 atoms): 9 s (432 k-points, 7 steps) and 13 s (784 k-points, 6 steps) on 16 vCPUs (AMD EPYC).", "r²SCAN+rVV10 relaxation, 2 runs (5 atoms, 128 k-points): 7 s (3 steps) and 10 s (5 steps) on 4 vCPUs (AMD EPYC).", "r²SCAN+rVV10 single point with band energies (5 atoms, 432 k-points, bands at 208 k-points): 11 s on 4 vCPUs (AMD EPYC).", "r²SCAN+rVV10 single point with density of states (5 atoms, 169 k-points, 1,352-point k-mesh for the density of states): 9 s on 4 vCPUs (AMD EPYC).", "r²SCAN+rVV10+SOC single point with density of states (5 atoms, 169 k-points, 1,352-point k-mesh for the density of states): 13 s on 16 vCPUs (AMD EPYC).", "Together these used 15 vCPU-minutes."]}}